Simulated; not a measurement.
{"formula": "K2CaYbSb2", "space_group": "P-4m2", "property": "effective masses", "method": {"name": "r²SCAN+rVV10 without spin–orbit coupling or phonons, as the bare bands' conductivity masses, averaged over each edge's carriers at 300 K", "program": "The DFT code and BoltzTraP2 26.3.1"}, "notes": ["A carrier's mass is the harmonic mean over directions.", "The distance to the next band is the least at one k-point, among the states within 0.1 eV of the edge.", "Spin–orbit coupling on its heavy atoms can change the masses markedly.", "Values are capped at 50 mₑ. A heavier mass is only rough, and the interpolation's noise can make it far too light.", "Coordinates of k are in the reciprocal axes of the conventional cell.", "The remaining notes are on the crystal's structure and ground state.", "r²SCAN binds trivalent Yb too weakly, by about 0.6 eV for each Yb atom beyond its usual error, and divalent YbCl₂ by 0.4, in our tests against measurement.", "r²SCAN puts ytterbium's filled 4f states too high, so the real gap may be much wider than r²SCAN's.", "With spin–orbit coupling a gap in r²SCAN+rVV10 is usually too narrow, so it needn't be nearer the real one than the gap without."], "caution": "Some of these results are doubtful; see the notes after them.", "structure": {"cell": {"a": 5.25, "c": 8.254}, "sites": [["K", "2g", 0, 0.5, 0.3665], ["Ca", "1a", 0, 0, 0], ["Yb", "1b", 0.5, 0.5, 0], ["Sb", "2g", 0, 0.5, 0.7938]], "relaxed_in": "r²SCAN+rVV10", "starting_structure": "a calculated one from the Open Quantum Materials Database"}, "values": {"electron_mass_mₑ": 0.67, "electron_masses_by_direction_mₑ": {"in the ab plane": 0.77, "along c": 0.55}, "electron_density_of_states_mass_mₑ": 1.1, "effective_density_of_conduction_states_at_300_K_per_cm3": 2.8e+19, "conduction_bottom_at": "M", "distance_to_the_next_conduction_band_eV": 0.0, "hole_mass_mₑ": "over 50", "hole_masses_by_direction_mₑ": {"in the ab plane": "over 50", "along c": "over 50"}, "hole_density_of_states_mass_mₑ": "over 50", "valence_top_at": "near k = (0.27, 0.27, 0.4)", "distance_to_the_next_valence_band_eV": 0.0}, "ground_state": {"method": "r²SCAN+rVV10", "program": "dft", "energy_above_hull_meV_per_atom": 18, "magnetic_order": "none"}, "notes_on_the_results": {"notes": ["Two bands meet at the conduction bottom, to within 5 meV.", "Holes, whose edge lies at a point near k = (0.27, 0.27, 0.4): 180 mₑ in the ab plane and 1100 along c, with a harmonic mean of 250. Their density-of-states mass, with all bands and valleys, is 78 mₑ. At the edge's own wavevector, the next band lies 0.03 eV lower. Among the states within 0.1 eV of the edge, that vertical distance falls to zero.", "The gap of these bands, 0.19 eV, is well under HSE06's, 1.82, so their edges may be other states than the real ones, or have other shapes.", "r²SCAN+rVV10 puts ytterbium's filled 4f states too high, so the holes here may be theirs where a real crystal's aren't.", "The remaining notes are on the crystal's structure and ground state.", "Spin–orbit coupling takes the ground state's density of states at the Fermi level from 0.00 to 6.80 per eV per atom."], "on_the_method": {"known_error": "We have no test on bands as narrow as its holes', whose masses depend strongly on the functional, and whose real carriers often hop as small polarons."}}, "run_times": {"this_property": ["r²SCAN+rVV10 single point with band energies, 5 runs (6 atoms, 100 k-points): from 12 s (bands at 1 k-point) to 35 s (bands at 90 k-points) on 4 vCPUs (Intel Xeon), summing to 1.7 min.", "r²SCAN+rVV10 single point with band energies, 2 runs (6 atoms, 100 k-points, bands at 320 k-points): 13 to 14 s each on 16 vCPUs.", "BoltzTraP2, band interpolation and Boltzmann transport (6 atoms, 9 bands, 189 irreducible k-points): 12 s on 4 vCPUs (AMD EPYC).", "Together these used 15 vCPU-minutes."]}}